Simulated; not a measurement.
{"material": "amorphous Mg₀.₉P₀.₁O₁.₁₅ on Si", "family": "amorphous insulators on silicon, germanium and other cubic channels", "design": {"channel": "Si", "host": "Mg", "guest": "P", "share": 0.1, "nitrogen": 0}, "what": "one cell of amorphous Mg₀.₉P₀.₁O₁.₁₅", "formula": "Mg54O69P6", "method": "Quenched from the melt with the learned potential PET-MAD, which also gave the vibrations, and relaxed with its cell in r²SCAN (our DFT code). The gap with vibrations is from one snapshot, so its difference from the gap at rest is noisy. A gap is at Γ. It passes over one filled level for every 20 anions, and up to as many empty ones that are spread over fewer than ten atoms. The optical permittivity is from r²SCAN in VASP.", "check_against_measurements": {"summary": "This method failed its check, against internal photoemission from one group on 12 channels and photoemission from seven groups on silicon. Between channels, a change in the insulator's conduction edge over the channel's valence edge was 0.68 eV off (root mean square), where 0.5 was allowed and predicting no change gives 0.70. A change of insulator was 0.69 eV off for electrons, against 0.64, and 0.87 for holes, against 0.92. Without silica, both were about twice as far off as predicting no change. Against internal photoemission, the conduction edges of insulators other than silica lay 0.5 eV too low on silicon, on average, and 0.5 eV too high on germanium. Barriers for holes were 0.7 eV too high on average, and Al₂O₃'s and HfO₂'s on silicon 0.9 to 2.3 eV too high. Nine of the alloy channels weren't compared, SiGe among them. The channel's gap, which the barrier for electrons subtracts, is unchecked, as are the density, the permittivity and the bonds.", "properties": {}}, "caveats": ["By our own rule, a cell is partly crystallised if its cations' strongest Bragg peak is over half a perfect crystal's. Glassy ones have 0.15 to 0.4 of it, and some lie between.", "The hybrid's gaps of these glasses can miss those of real films by about 2 eV either way. Silica's is 9.9 eV against a measured 8.9 (Afanas'ev and Stesmans, 2000)."], "quench_ps": 14.1, "partly_crystallised": false, "density_g_cm3": 2.733, "optical_permittivity_zz": 2.678, "gap_ev": {"r2scan": 3.448, "hse06": 4.465, "dielectric_dependent_pbe0": 6.359, "dielectric_dependent_pbe0_with_vibrations": 6.149}, "cations": {"Mg": {"anions_around": 4.389, "median_bond_angstrom": 2.009}, "P": {"anions_around": 4.0, "median_bond_angstrom": 1.542}}, "largest_force_left_ev_angstrom": 0.048, "structure_from_learned_potential": {"lattice_angstrom": [[11.653, 0.0, 0.0], [0.0, 11.653, 0.0], [0.0, 0.0, 11.653]], "sites_fractional": [["P", 0.8727, 0.7151, 0.43], ["O", 0.3231, 0.2671, 0.699], ["O", 0.5098, 0.6798, 0.9266], ["O", 0.0019, 0.6806, 0.414], ["Mg", 0.6657, 0.3337, 0.3912], ["O", 0.2449, 0.6278, 0.4326], ["O", 0.1118, 0.6463, 0.6656], ["Mg", 0.1684, 0.6727, 0.0706], ["O", 0.6533, 0.1854, 0.328], ["Mg", 0.1517, 0.7616, 0.4752], ["Mg", 0.6244, 0.0585, 0.724], ["Mg", 0.7373, 0.2941, 0.6736], ["Mg", 0.8861, 0.9483, 0.6045], ["Mg", 0.0071, 0.074, 0.839], ["Mg", 0.2603, 0.172, 0.831], ["Mg", 0.9945, 0.6772, 0.229], ["O", 0.6625, 0.6614, 0.6967], ["O", 0.3181, 0.9026, 0.9509], ["Mg", 0.5558, 0.0796, 0.2447], ["Mg", 0.6917, 0.8002, 0.6183], ["O", 0.161, 0.8093, 0.8373], ["O", 0.1238, 0.8917, 0.3712], ["O", 0.8964, 0.2785, 0.6148], ["O", 0.8583, 0.0376, 0.4682], ["Mg", 0.1043, 0.5331, 0.4039], ["Mg", 0.9785, 0.9842, 0.3624], ["O", 0.5532, 0.8398, 0.5241], ["Mg", 0.1574, 0.4292, 0.1695], ["O", 0.0678, 0.6098, 0.9501], ["O", 0.0284, 0.3828, 0.0681], ["O", 0.2253, 0.8303, 0.601], ["Mg", 0.6097, 0.3446, 0.8683], ["O", 0.4673, 0.5341, 0.6246], ["O", 0.7755, 0.8854, 0.0931], ["Mg", 0.2586, 0.7197, 0.7248], ["Mg", 0.9451, 0.518, 0.0207], ["O", 0.6039, 0.4316, 0.2642], ["O", 0.3046, 0.5759, 0.8117], ["O", 0.0169, 0.0352, 0.6645], ["O", 0.407, 0.8474, 0.3709], ["Mg", 0.1161, 0.9074, 0.2031], ["Mg", 0.6942, 0.0732, 0.4496], ["O", 0.8492, 0.7837, 0.3184], ["O", 0.0021, 0.496, 0.552], ["O", 0.0811, 0.3905, 0.3256], ["O", 0.4182, 0.7966, 0.7293], ["Mg", 0.9755, 0.155, 0.5299], ["O", 0.611, 0.9421, 0.3435], ["Mg", 0.0098, 0.7172, 0.8378], ["O", 0.2577, 0.4327, 0.589], ["O", 0.2577, 0.4493, 0.0225], ["O", 0.977, 0.0003, 0.1881], ["Mg", 0.7781, 0.928, 0.8541], ["O", 0.677, 0.1994, 0.8042], ["Mg", 0.935, 0.3815, 0.22], ["O", 0.6933, 0.4345, 0.7599], ["P", 0.4804, 0.4443, 0.2161], ["Mg", 0.3632, 0.5302, 0.494], ["O", 0.4561, 0.403, 0.883], ["O", 0.6861, 0.3397, 0.0234], ["Mg", 0.698, 0.8084, 0.2264], ["Mg", 0.6292, 0.9605, 0.0356], ["P", 0.0257, 0.5489, 0.6703], ["O", 0.1452, 0.5923, 0.2218], ["O", 0.4052, 0.5055, 0.3074], ["O", 0.1052, 0.9775, 0.9513], ["Mg", 0.8619, 0.4104, 0.494], ["Mg", 0.7909, 0.7246, 0.0207], ["O", 0.0944, 0.2187, 0.8515], ["O", 0.2361, 0.0099, 0.7864], ["Mg", 0.8292, 0.0554, 0.129], ["Mg", 0.1354, 0.2643, 0.014], ["O", 0.0682, 0.4529, 0.7531], ["P", 0.2562, 0.3011, 0.5883], ["O", 0.4945, 0.5195, 0.106], ["Mg", 0.7692, 0.5759, 0.7938], ["Mg", 0.6761, 0.5092, 0.0444], ["O", 0.0505, 0.786, 0.1151], ["Mg", 0.0282, 0.2965, 0.7177], ["Mg", 0.4738, 0.8443, 0.8791], ["Mg", 0.3813, 0.3331, 0.0145], ["O", 0.2604, 0.9759, 0.1872], ["O", 0.4312, 0.3292, 0.1784], ["O", 0.3131, 0.2642, 0.4744], ["O", 0.058, 0.1356, 0.3836], ["Mg", 0.3929, 0.5561, 0.9581], ["O", 0.5237, 0.8683, 0.117], ["O", 0.3345, 0.7041, 0.1188], ["Mg", 0.0216, 0.1601, 0.2193], ["Mg", 0.3063, 0.1358, 0.1608], ["O", 0.32, 0.0237, 0.5272], ["Mg", 0.1721, 0.2543, 0.3602], ["Mg", 0.3873, 0.8761, 0.5837], ["O", 0.8113, 0.3909, 0.3318], ["O", 0.801, 0.5728, 0.9527], ["P", 0.5369, 0.8385, 0.3922], ["Mg", 0.755, 0.5486, 0.2761], ["O", 0.8548, 0.79, 0.5372], ["Mg", 0.2989, 0.6413, 0.2732], ["O", 0.5798, 0.1107, 0.5671], ["O", 0.5867, 0.7318, 0.3368], ["O", 0.7978, 0.6078, 0.4355], ["O", 0.1352, 0.2499, 0.5918], ["O", 0.606, 0.9514, 0.8732], ["O", 0.8653, 0.0559, 0.9399], ["O", 0.3, 0.1921, 0.9914], ["O", 0.8749, 0.2171, 0.1668], ["Mg", 0.2888, 0.978, 0.3604], ["Mg", 0.6311, 0.5107, 0.6206], ["Mg", 0.9574, 0.9012, 0.03], ["O", 0.6966, 0.3874, 0.5376], ["Mg", 0.7132, 0.2614, 0.1798], ["O", 0.8957, 0.552, 0.1808], ["O", 0.8867, 0.809, 0.9001], ["P", 0.2063, 0.9238, 0.8839], ["O", 0.4029, 0.1057, 0.3059], ["O", 0.6827, 0.656, 0.1411], ["O", 0.664, 0.1073, 0.1031], ["O", 0.1718, 0.2329, 0.1854], ["O", 0.7482, 0.941, 0.6906], ["Mg", 0.4345, 0.1343, 0.4769], ["Mg", 0.1804, 0.9891, 0.6198], ["O", 0.9191, 0.6044, 0.7252], ["Mg", 0.5183, 0.698, 0.0983], ["Mg", 0.3779, 0.4412, 0.7352], ["Mg", 0.3588, 0.8706, 0.1148], ["Mg", 0.5018, 0.6544, 0.7525], ["Mg", 0.17, 0.5012, 0.885], ["Mg", 0.7479, 0.1858, 0.9569]]}, "structure_after_r2scan": {"lattice_angstrom": [[11.593, 0.001, -0.205], [0.001, 12.075, 0.13], [-0.205, 0.13, 11.301]], "sites_fractional": [["P", 0.8721, 0.7133, 0.428], ["O", 0.3244, 0.2642, 0.7061], ["O", 0.5287, 0.6537, 0.9336], ["O", 0.0028, 0.6813, 0.4171], ["Mg", 0.6633, 0.3323, 0.3935], ["O", 0.2452, 0.6322, 0.4384], ["O", 0.118, 0.6396, 0.6584], ["Mg", 0.1668, 0.6879, 0.0693], ["O", 0.6584, 0.19, 0.3298], ["Mg", 0.1506, 0.7592, 0.482], ["Mg", 0.6287, 0.0658, 0.7273], ["Mg", 0.7434, 0.3011, 0.6788], ["Mg", 0.8849, 0.9423, 0.6025], ["Mg", 0.0076, 0.0738, 0.836], ["Mg", 0.2593, 0.1633, 0.8343], ["Mg", 0.9924, 0.6781, 0.228], ["O", 0.6641, 0.66, 0.6867], ["O", 0.315, 0.8961, 0.9579], ["Mg", 0.5539, 0.0976, 0.2432], ["Mg", 0.6866, 0.8018, 0.6154], ["O", 0.1576, 0.8084, 0.838], ["O", 0.1206, 0.8977, 0.3838], ["O", 0.8986, 0.2743, 0.6153], ["O", 0.8549, 0.0359, 0.4653], ["Mg", 0.1062, 0.5357, 0.4035], ["Mg", 0.9786, 0.9905, 0.3656], ["O", 0.541, 0.8447, 0.5175], ["Mg", 0.1604, 0.4417, 0.168], ["O", 0.0704, 0.6135, 0.9512], ["O", 0.0292, 0.3916, 0.0619], ["O", 0.2298, 0.8281, 0.6075], ["Mg", 0.6154, 0.3429, 0.8734], ["O", 0.4685, 0.5304, 0.6298], ["O", 0.7683, 0.8861, 0.0833], ["Mg", 0.261, 0.7159, 0.733], ["Mg", 0.9435, 0.5257, 0.0196], ["O", 0.5967, 0.4539, 0.2968], ["O", 0.3042, 0.5715, 0.8174], ["O", 0.0178, 0.0293, 0.6606], ["O", 0.4033, 0.856, 0.3399], ["Mg", 0.1094, 0.9055, 0.2088], ["Mg", 0.6918, 0.0734, 0.4528], ["O", 0.8501, 0.7807, 0.3113], ["O", 0.0021, 0.4927, 0.5488], ["O", 0.0886, 0.3955, 0.3243], ["O", 0.423, 0.7855, 0.743], ["Mg", 0.9715, 0.1511, 0.5324], ["O", 0.6057, 0.9503, 0.3366], ["Mg", 0.0056, 0.7196, 0.8372], ["O", 0.2614, 0.4248, 0.5859], ["O", 0.2596, 0.4322, 0.024], ["O", 0.9715, 0.9977, 0.1885], ["Mg", 0.7739, 0.9291, 0.854], ["O", 0.688, 0.2047, 0.8109], ["Mg", 0.9426, 0.3885, 0.2156], ["O", 0.6968, 0.4367, 0.7636], ["P", 0.4782, 0.4503, 0.2322], ["Mg", 0.3609, 0.5292, 0.4962], ["O", 0.4621, 0.4012, 0.8906], ["O", 0.6893, 0.3542, 0.0332], ["Mg", 0.7014, 0.8042, 0.2204], ["Mg", 0.6199, 0.9681, 0.0312], ["P", 0.0294, 0.5479, 0.6679], ["O", 0.1443, 0.597, 0.2196], ["O", 0.3894, 0.5018, 0.3153], ["O", 0.1032, 0.9727, 0.9492], ["Mg", 0.868, 0.4013, 0.4887], ["Mg", 0.7836, 0.7282, 0.0129], ["O", 0.0945, 0.2144, 0.853], ["O", 0.2361, 0.0054, 0.7859], ["Mg", 0.8208, 0.0451, 0.1253], ["Mg", 0.1419, 0.2773, 0.0128], ["O", 0.0707, 0.4535, 0.7563], ["P", 0.2578, 0.2975, 0.5891], ["O", 0.4886, 0.5242, 0.1194], ["Mg", 0.7745, 0.5758, 0.7859], ["Mg", 0.6599, 0.5256, 0.0225], ["O", 0.0457, 0.7893, 0.1161], ["Mg", 0.0339, 0.3015, 0.7175], ["Mg", 0.4784, 0.8355, 0.8978], ["Mg", 0.3906, 0.3258, 0.0237], ["O", 0.252, 0.9727, 0.1864], ["O", 0.4444, 0.3346, 0.1942], ["O", 0.3118, 0.2574, 0.4752], ["O", 0.0482, 0.1409, 0.3799], ["Mg", 0.3988, 0.5436, 0.962], ["O", 0.5197, 0.8555, 0.0859], ["O", 0.3342, 0.7068, 0.1237], ["Mg", 0.0162, 0.1542, 0.2051], ["Mg", 0.2944, 0.126, 0.1577], ["O", 0.3236, 0.0174, 0.5303], ["Mg", 0.1653, 0.2542, 0.3577], ["Mg", 0.39, 0.8773, 0.6018], ["O", 0.8112, 0.3772, 0.3185], ["O", 0.8005, 0.5828, 0.9495], ["P", 0.5311, 0.8488, 0.3801], ["Mg", 0.7551, 0.5434, 0.2693], ["O", 0.8521, 0.7871, 0.5352], ["Mg", 0.2974, 0.6423, 0.2772], ["O", 0.5793, 0.1171, 0.5676], ["O", 0.5825, 0.7456, 0.328], ["O", 0.7988, 0.6084, 0.4303], ["O", 0.1345, 0.2525, 0.5904], ["O", 0.6009, 0.9531, 0.8642], ["O", 0.8677, 0.0499, 0.936], ["O", 0.3086, 0.191, 0.9951], ["O", 0.8719, 0.2069, 0.132], ["Mg", 0.2877, 0.9786, 0.3617], ["Mg", 0.6324, 0.511, 0.6143], ["Mg", 0.9539, 0.9035, 0.0244], ["O", 0.7056, 0.3926, 0.5371], ["Mg", 0.7259, 0.2646, 0.1841], ["O", 0.902, 0.5507, 0.1859], ["O", 0.8828, 0.8095, 0.894], ["P", 0.2042, 0.9197, 0.8847], ["O", 0.4002, 0.1054, 0.303], ["O", 0.6854, 0.6563, 0.1413], ["O", 0.6588, 0.1066, 0.103], ["O", 0.1649, 0.2254, 0.1821], ["O", 0.7443, 0.9416, 0.6833], ["Mg", 0.43, 0.1319, 0.4793], ["Mg", 0.179, 0.9806, 0.6142], ["O", 0.9246, 0.6039, 0.721], ["Mg", 0.5161, 0.6926, 0.1084], ["Mg", 0.3764, 0.4406, 0.7401], ["Mg", 0.3609, 0.8684, 0.1319], ["Mg", 0.5093, 0.6487, 0.7549], ["Mg", 0.1692, 0.504, 0.8924], ["Mg", 0.7753, 0.1973, 0.9675]]}, "run_times": ["r²SCAN and HSE06 on the channel's crystal in our DFT code (8 atoms): 26 s on 16 vCPUs (Intel Xeon).", "melt, quench and vibrations of the glass with PET-MAD, 6 runs (129 atoms): 1,423 to 2,950 s each on 4 vCPUs (AMD EPYC, Intel Xeon).", "r²SCAN relaxation of the glass in our DFT code, 6 runs (129 atoms): 160 to 413 s each on 16 vCPUs (Intel Xeon).", "levels of the glass in our DFT code, once with HSE06 and twice with dielectric-dependent PBE0, 6 runs (129 atoms): 601 to 779 s each on 16 vCPUs (Intel Xeon).", "melt and quench of the insulator on the channel with PET-MAD, 10 runs (243 atoms): 564 to 1,978 s each on 16 vCPUs (AMD EPYC, Intel Xeon).", "r²SCAN relaxation of the stack in our DFT code, 10 runs (243 atoms): 98 to 463 s each on 16 vCPUs (AMD EPYC, Intel Xeon)."]}